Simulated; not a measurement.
{"formula": "GdVO4", "space_group": "I4_1/amd", "property": "infrared spectrum", "method": {"name": "PBEsol+U (U = 2.4 eV on V), from the harmonic vibrations at Γ and the Born charges", "program": "dft", "known_error": "In our tests of r²SCAN on 200 measured infrared and Raman lines of 41 crystals, half of the frequencies were within 1.6% and nine in ten within 7%, soft ones worst, but no intensity was compared with a measurement; none of those tests was in PBEsol+U."}, "notes": ["By symmetry, the optical modes are 2A1g + 4B1g + B2g + 5Eg, seen in Raman spectra alone; 3A2u + 4Eu, seen in infrared spectra alone; and A1u + A2g + B1u + 2B2u, seen in neither.", "The lines are at their harmonic, transverse frequencies. Stability away from Γ wasn't calculated. Only some are described one by one, mostly the strongest. Intensities are areas, averaged over directions and for a mole of the formula as it's written. A relative one has the largest as 100, and is null where symmetry forbids the line. Brackets give the direction of the field that is absorbed. Only the main shares of the kinetic energy are given. A line with no motion named may still stretch bonds.", "The remaining notes are on the crystal's structure and ground state.", "In a wide-gap oxide of Ti, V, Nb, Ta, Mo or W, the gap in r²SCAN is typically 0 to 15% below the measured edge of absorption, by our tests.", "r²SCAN can choose the wrong magnetic order, or give one to a crystal that really has none."], "structure": {"origin_choice": 2, "cell": {"a": 7.215, "c": 6.34}, "sites": [["Gd", "4a", 0, 0.75, 0.125], ["V", "4b", 0, 0.25, 0.375], ["O", "16h", 0, 0.0677, 0.2032]], "relaxed_in": "r²SCAN", "starting_structure": "a measured one from the Crystallography Open Database"}, "values": {"infrared_active_lines": 7, "strongest_line_cm-1": 776, "its_intensity_km_per_mol": 2970, "total_intensity_km_per_mol": 6001, "highest_polar_longitudinal_frequency_cm-1": 942, "lines": [{"frequency_cm-1": 85, "symmetry": "B1u", "relative_intensity": null, "raman_active": false, "kinetic_energy": "O 100%", "motion": "turns VO₄ groups"}, {"frequency_cm-1": 169, "symmetry": "Eu (⊥ c)", "relative_intensity": 12, "raman_active": false, "kinetic_energy": "O 36%, Gd 35%, V 29%"}, {"frequency_cm-1": 207, "symmetry": "A2u (∥ c)", "relative_intensity": 21, "raman_active": false, "kinetic_energy": "O 49%, Gd 40%", "motion": "stretches Gd–O"}, {"frequency_cm-1": 248, "symmetry": "Eu (⊥ c)", "relative_intensity": 6, "raman_active": false, "kinetic_energy": "O 93%", "motion": "stretches Gd–O"}, {"frequency_cm-1": 776, "symmetry": "Eu (⊥ c)", "relative_intensity": 100, "raman_active": false, "kinetic_energy": "O 67%, V 33%", "motion": "stretches V–O antisymmetrically"}, {"frequency_cm-1": 802, "symmetry": "A2u (∥ c)", "relative_intensity": 61, "raman_active": false, "kinetic_energy": "O 62%, V 38%", "motion": "stretches V–O antisymmetrically"}, {"frequency_cm-1": 888, "symmetry": "A1g", "relative_intensity": null, "raman_active": true, "kinetic_energy": "O 100%", "motion": "stretches V–O symmetrically"}], "all_absorbing_lines_cm-1": [169, 207, 248, 295, 432, 776, 802], "their_relative_intensities": [12, 21, 6, 0, 2, 100, 61]}, "ground_state": {"method": "r²SCAN", "program": "dft", "energy_above_hull_meV_per_atom": 0, "magnetic_order": "antiferromagnetic"}, "notes_on_the_results": {"notes": ["Perturbation theory here doesn't take r²SCAN with spin, so the crystal was relaxed again in PBEsol+U, with a U of 2.4 eV on V. These results are for that crystal, and the structure that is given is the one from which it began. The new cell is 1.4% smaller, and its gap on the k-mesh is 3.04 eV.", "The Born charges, as means over directions and each element's atoms, are 4.52 for Gd, 3.94 for V and −2.12 for O."]}, "run_times": {"this_property": ["PBEsol+U single point, 2 runs (12 atoms, spin-polarised): 12 s (4×4×4 k-mesh) and 32 s (256 k-points) on 4 vCPUs (AMD EPYC).", "PBEsol+U relaxation (12 atoms, 4×4×4 k-mesh, spin-polarised, 6 steps): 54 s on 4 vCPUs (AMD EPYC).", "PBEsol+U single point with band energies, 2 runs (12 atoms, 256 k-points, spin-polarised): 38 s (bands at 4 k-points) and 62 s (bands at 60 k-points) on 4 vCPUs (AMD EPYC).", "PBEsol+U DFPT Γ-point phonons, permittivity and Born charges with their ground state (12 atoms, 4×4×4 k-mesh, spin-polarised): 3.0 min on 16 vCPUs (AMD EPYC).", "Together these used 60 vCPU-minutes."]}}